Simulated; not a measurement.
{"formula": "Zn2ICl3", "space_group": "Pmm2", "property": "effective masses", "method": {"name": "r²SCAN+rVV10 without spin–orbit coupling or phonons, as the bare bands' conductivity masses, averaged over each edge's carriers at 300 K", "program": "The DFT code and BoltzTraP2 26.3.1", "known_error": "In our tests against HSE06 with spin–orbit coupling, r²SCAN's mean masses were 8% off for the electrons of 12 semiconductors and 13% off for the holes of nine, which were mostly too light."}, "notes": ["The layers lie in the ab plane.", "A carrier's mass is the harmonic mean over directions.", "The distance to the next band is the least at one k-point, among the states within 0.1 eV of the edge.", "Spin–orbit coupling on its heavy atoms can change the masses markedly.", "Values are capped at 50 mₑ. A heavier mass is only rough, and the interpolation's noise can make it far too light.", "Coordinates of k are in the reciprocal axes of the conventional cell.", "The remaining notes are on the crystal's structure and ground state.", "The gap of a halide in r²SCAN+rVV10 is typically 25 to 35% too narrow, by our tests."], "structure": {"cell": {"a": 3.79, "b": 3.9, "c": 10.717}, "sites": [["Zn", "1a", 0, 0, 0], ["Zn", "1d", 0.5, 0.5, 0.4624], ["I", "1b", 0, 0.5, 0.8429], ["Cl", "1b", 0, 0.5, 0.3438], ["Cl", "1c", 0.5, 0, 0.122], ["Cl", "1c", 0.5, 0, 0.5778]], "relaxed_in": "r²SCAN+rVV10", "starting_structure": "a calculated one from the Open Quantum Materials Database"}, "values": {"electron_mass_mₑ": 0.37, "electron_masses_by_direction_mₑ": {"along b": 0.33, "along a": 0.39, "along c": 0.4}, "electron_mass_within_layers_mₑ": 0.36, "electron_density_of_states_mass_mₑ": 0.36, "effective_density_of_conduction_states_at_300_K_per_cm3": 5.4e+18, "conduction_bottom_at": "Γ", "distance_to_the_next_conduction_band_eV": 1.24, "hole_mass_mₑ": 0.78, "hole_masses_by_direction_mₑ": {"along a": 0.29, "along b": 2.7, "along c": "over 50"}, "hole_mass_within_layers_mₑ": 0.52, "hole_density_of_states_mass_mₑ": 2.3, "effective_density_of_valence_states_at_300_K_per_cm3": 8.6e+19, "valence_top_at": "zone-boundary point k = (0, 0.5, 0)", "distance_to_the_next_valence_band_eV": 1.8}, "ground_state": {"method": "r²SCAN+rVV10", "program": "dft", "energy_above_hull_meV_per_atom": 33, "magnetic_order": "none"}, "notes_on_the_results": {"notes": ["Holes, whose edge lies at the zone-boundary point k = (0, 0.5, 0): 0.29 mₑ along a, 2.68 along b and over 100000 along c, with a harmonic mean of 0.78. Within the layers the mass runs from 0.29 mₑ along a to 2.68 along b, with a harmonic mean of 0.52. Their density-of-states mass, with all bands and valleys, is 2.27 mₑ. At the edge's own wavevector, the next band lies 1.93 eV lower. Among the states within 0.1 eV of the edge, that vertical distance falls to about 1.80 eV."]}, "run_times": {"this_property": ["r²SCAN+rVV10 single point with band energies, 2 runs (6 atoms, 60 k-points): 9 s (bands at 72 k-points) and 10 s (bands at 1 k-point) on 4 vCPUs.", "r²SCAN+rVV10 single point with band energies, 5 runs (6 atoms, 60 k-points): from 4 s (bands at 161 k-points) to 11 s (bands at 252 k-points) on 16 vCPUs, summing to 34 s.", "BoltzTraP2, band interpolation and Boltzmann transport (6 atoms, 2 bands, 704 irreducible k-points): 27 s on 4 vCPUs (AMD EPYC).", "Together these used 12 vCPU-minutes."]}}